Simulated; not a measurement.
{"formula": "MnIrGe", "space_group": "Pnma", "property": "relaxed structure and formation energy", "method": {"name": "r²SCAN", "program": "our DFT code", "known_error": "On magnetic metals in our tests, it missed measured formation enthalpies by 0.08 eV per atom and volumes by 2% on average. Its competing phases and elements may have used any of our builds. Put on one zero, their energies agreed within 0.13 meV per atom in nine of ten, but about one magnetic run in fifty ended in another state."}, "notes": ["A learned potential took the relaxation's first steps, and DFT finished it. No distortion of lower symmetry was looked for, except any that an order of spins or orbitals brings, so the crystal may be unstable against one.", "The values with spin–orbit coupling rest on a further run, with no atom moved and the spins started along c. All the others leave it out. In our tests on six compounds, our DFT code and VASP differed by 0.01 eV per atom on average in the coupling's effect on the formation energy.", "The hull is built from a list of measured and predicted phases of these elements, in the same method. Most of those were relaxed by a learned potential and then loosely by DFT, which in a few left the potential's cell as it was.", "In our tests the cohesive energies of 22 transition metals missed by 0.4 eV per atom on average, and a compound carries its elements' errors in proportion.", "The states at the Fermi level are averaged over about 0.1 eV.", "The formation energy is relative to antiferromagnetic δ-Mn (lower in r²SCAN than its usual form), fcc Ir and diamond Ge.", "The relaxed crystal is itself among the listed phases, one from the Materials Project.", "r²SCAN can give a metal moments that are too large, or that the real one lacks, and can choose the wrong order.", "r²SCAN's large moments on Mn made several metals' volumes over 5% too large in our tests."], "structure": {"cell": {"a": 6.244, "b": 3.979, "c": 7.35}, "sites": [["Mn", "4c", 0.0291, 0.25, 0.1821], ["Ir", "4c", 0.1651, 0.25, 0.5565], ["Ge", "4c", 0.274, 0.25, 0.8728]], "relaxed_in": "r²SCAN", "before_relaxation": {"source": "a calculated one from the Materials Project", "space_group": "Pnma", "cell": {"a": 6.157, "b": 3.979, "c": 7.456}, "sites": [["Mn", "4c", 0.0314, 0.25, 0.1856], ["Ir", "4c", 0.1643, 0.25, 0.5619], ["Ge", "4c", 0.2621, 0.25, 0.8782]]}}, "values": {"formation_energy_eV_per_atom": -0.414, "energy_above_hull_meV_per_atom": 7, "cohesive_energy_eV_per_atom": 5.16, "band_gap_eV": 0.0, "states_at_fermi_level_per_eV_per_atom": 0.22, "unenhanced_sommerfeld_coefficient_mJ_per_K2_per_mol_of_atoms": 0.52, "density_g_per_cm3": 11.63, "volume_Å3_per_atom": 15.22, "magnetic_order": "ferromagnetic", "kind_of_order_is_decided_in_this_method": true, "net_moment_μB_per_formula_unit": 4.01, "formation_energy_with_spin_orbit_eV_per_atom": -0.4, "band_gap_with_spin_orbit_eV": 0.0, "states_at_fermi_level_with_spin_orbit_per_eV_per_atom": 0.22, "dimensions_of_bonding": 3, "is_polar": false, "nearest_neighbours_Å": {"Ir–Ge": 2.42, "Mn–Ge": 2.73}, "neighbours": {"Mn": "5 Ge (2 at 2.73, 1 at 2.74 and 2 at 2.78 Å), 6 Ir at 2.87 to 3.02 Å and 4 Mn (2 at 3.28 and 2 at 3.36 Å)", "Ir": "4 Ge (1 at 2.42, 2 at 2.43 and 1 at 2.50 Å), 6 Mn at 2.87 to 3.02 Å and 2 Ir at 2.98 Å [distorted cuboctahedron]", "Ge": "4 Ir (1 at 2.42, 2 at 2.43 and 1 at 2.50 Å) and 5 Mn (2 at 2.73, 1 at 2.74 and 2 at 2.78 Å)"}, "shortest_distances_of_other_pairs_Å": {"Ge–Ge": 3.61}, "lowest_mixture_of_other_formulas": [{"formula": "Ir4Ge5", "space_group": "P-4c2", "share_of_atoms": 0.462, "formation_energy_eV_per_atom": -0.355, "structure_is_from": "the Materials Project"}, {"formula": "Mn3IrGe", "space_group": "P2_13", "share_of_atoms": 0.385, "formation_energy_eV_per_atom": -0.333, "structure_is_from": "the Materials Project"}, {"formula": "Mn2Ir", "space_group": "Cmcm", "share_of_atoms": 0.154, "formation_energy_eV_per_atom": -0.408, "structure_is_from": "Alexandria"}], "energy_above_that_mixture_meV_per_atom": -59}, "notes_on_the_results": {"notes": ["The crystal lies 7 meV per atom above another structure of this formula, one built by analogy with a form of MnRhGe, in space group Ima2. That structure has a formation energy of −0.421 eV per atom and 14.9 Å³ per atom, and is listed with 18 atoms in its primitive cell. On its own mesh of k-points, that structure's gap is zero in r²SCAN.", "Its electrons could fill whole bands, but these overlap the next by at least 0.83 eV."]}, "run_times": {"relaxation_and_ground_state": ["Our DFT code, r²SCAN single point, 11 runs (spin-polarised): from 13 s (12 atoms, 48 k-points) to 2.1 min (24 atoms, 135 k-points, light settings) on 4 vCPUs, summing to 10 min.", "Our DFT code, r²SCAN single point, 9 runs (spin-polarised): from 6 s (12 atoms, 240 k-points, light settings) to 27 s (24 atoms, 264 k-points) on 16 vCPUs (AMD EPYC), summing to 1.9 min.", "Our DFT code, r²SCAN relaxation, 2 runs (12 atoms, spin-polarised): 5 s (224 k-points, 7 steps) and 5 s (528 k-points, 5 steps) on one H100 GPU.", "Our DFT code, r²SCAN relaxation (12 atoms, 480 k-points, spin-polarised, 5 steps): 1.7 min on 4 vCPUs (Intel Xeon 6975P-C).", "Our DFT code, r²SCAN relaxation, 2 runs (spin-polarised, 6 steps): 19 s (12 atoms, 224 k-points) and 38 s (24 atoms, 108 k-points) on 16 vCPUs.", "Our DFT code, r²SCAN single point with band energies (12 atoms, 528 k-points, bands at 238 k-points, spin-polarised): 4 s on one H100 GPU.", "Our DFT code, r²SCAN single point with density of states (12 atoms, 108 k-points, 864-point k-mesh for the density of states, spin-polarised): 16 s on 16 vCPUs (AMD EPYC).", "Our DFT code, r²SCAN+SOC single point with density of states (12 atoms, 108 k-points, 864-point k-mesh for the density of states): 65 s on 16 vCPUs (Intel Xeon).", "Together these used 1.9 vCPU-hours and 14 s of an H100."]}}